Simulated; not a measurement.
{"formula": "LaNiIrO6", "space_group": "P312", "property": "refractive index and optical absorption", "method": {"name": "r²SCAN+U by independent particles, moved to HSE06's gap, without excitons, local fields, phonons or spin–orbit coupling", "program": "dft", "known_error": "We have no test on magnets, and in our tests on 54 other crystals with direct gaps over 1.2 eV, it missed the refractive index measured below the gap by 3% on average."}, "notes": ["Spin–orbit coupling, which is left out, may change the gap and this spectrum.", "The onsets share the error of HSE06's gap. In our tests on 44 magnetic insulators of 3d metals, HSE06 missed the measured gap, mostly an edge of absorption, by 0.7 eV on average, and was usually too wide.", "The remaining notes are on the crystal's structure and ground state.", "With spin–orbit coupling a gap in r²SCAN+U is usually too narrow, so it needn't be nearer the real one than the gap without.", "The magnetic orders were compared without spin–orbit coupling, which is strong on Ir, and can change which is lowest.", "r²SCAN+U can choose the wrong magnetic order, or give one to a crystal that really has none."], "caution": "Some of these results are doubtful; see the notes after them.", "structure": {"cell": {"a": 5.102, "c": 5.193}, "sites": [["La", "1a", 0, 0, 0], ["Ni", "1d", "1/3", "2/3", 0.5], ["Ir", "1f", "2/3", "1/3", 0.5], ["O", "6l", 0.3718, 0.0044, 0.7056]], "relaxed_in": "r²SCAN+U (U = 2.4 eV on Ni)", "starting_structure": "a calculated one from the Alexandria database"}, "values": {"refractive_index_at_long_wavelengths": 2.76, "electronic_permittivity": 7.61, "refractive_index_at_589_nm": 3.05, "refractive_index_at_589_nm_by_polarisation": {"across c": 3.22, "along c": 2.72}, "birefringence_at_long_wavelengths": 0.389, "birefringence_at_589_nm": 0.657, "abbe_number": null, "onset_of_direct_absorption_at_1_per_μm_eV": 1.73, "onset_above_band_gap_eV": 0.04, "onset_of_direct_absorption_at_10_per_μm_eV": 1.88, "direct_absorption_at_589_nm_per_μm": 25, "efficiency_of_an_ideal_solar_cell_0.5_μm_thick_by_direct_absorption_percent": 28.0}, "ground_state": {"method": "r²SCAN+U", "program": "dft", "energy_above_hull_meV_per_atom": 42, "magnetic_order": "antiferromagnetic", "kind_of_order_is_decided_in_this_method": false}, "notes_on_the_results": {"notes": ["Every transition is moved up by 1.05 eV, which makes the least direct gap 1.69 eV, as in HSE06. That is also its band gap.", "The transition across r²SCAN+U's least direct gap is weak: its Kane energy 2|p|²/m is 0.03 eV, as a mean over polarisations (0.04 across c and 0.01 along c). No transition at that point up to 3.0 eV higher has a mean Kane energy of 1 eV.", "Some polarisation reaches 1 per μm at 1.70 eV, and at 1.84 eV all of them do, a spread of 0.15 eV. By axis, it is first reached at 1.72 eV across c and 1.84 eV along c.", "Up to 9 eV, the mean ε₂, smoothed, has 5 peaks, of which the lowest in energy and the most prominent are 7.5 at 2.1 eV, 7.5 at 2.8 eV, 6.8 at 3.4 eV and 7.2 at 7.7 eV.", "Light of 589 nm lies above the direct gap, so the index there is the real part of a complex one, which we haven't tested and which can change fast with the wavelength. The mean index doesn't rise from 656 nm to 486, where it is 3.92 and 2.74, so it has no Abbe number.", "Sunlight (AM1.5G) offers 22.8 mA/cm² above the band gap of 1.69 eV, of which a film 500 nm thick on a mirror, with no reflection at its front, absorbs 21.9. With only the radiative loss of a perfect absorber with that gap, a film's efficiency would be 28.0%. That is as uncertain as the absorption near the edge.", "The shift exceeds the gap that it corrects, so the strength of the absorption near the edge is uncertain. Where that absorption is strong, the index is uncertain too, even at long wavelengths. In a magnet one shift for all transitions is crude, and those within an ion's own shell, which colour many such crystals, are missing. Its magnetic order, with its orbitals, has less symmetry than the given structure, and so adds to any difference between polarisations. Domains, or warmth, would average that part out. If p, d or f levels of Ir form a band edge, spin–orbit coupling mixes them, which can brighten a weak or forbidden transition, though not one that parity forbids, and can shrink the spread between polarisations. r²SCAN+U misplaces the f levels of La, so the transitions from or to them are unreliable.", "The order of its spins splits polarisations that the given structure makes alike, so the spread of the onsets is unsure, and the birefringence may owe something to that order.", "HSE06 can hold up moments and open a false gap in a compound of a 4d or 5d metal that is really a metal, as many ruthenates and molybdates are.", "The remaining notes are on the crystal's structure and ground state.", "The magnetic order is undecided, since the states that were compared may fill their orbitals differently.", "In its magnetic order, a distortion strains the crystal by up to 1.6% and shifts atoms by up to 0.06 Å, which is averaged out in the structure that is given.", "The crystal has moments on Ir, which has no U, and in our tests on such compounds the gap in r²SCAN+U was typically a third of HSE06's."]}, "run_times": {"this_property": ["HSE06 single point with band energies (18 atoms, 32 k-points, bands at 3 k-points, spin-polarised): 65 s on 16 vCPUs (AMD EPYC).", "r²SCAN+U single point with independent-particle optics, 2 runs (18 atoms, 256 k-points, spin-polarised): 82 s (1 k-point for the optics, 68 empty bands) and 32 min (96 empty bands) on 16 vCPUs (AMD EPYC).", "Together these used 9.3 vCPU-hours."]}}